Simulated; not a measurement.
{"formula": "Ta2O5", "space_group": "Pbam", "property": "Bader charges", "method": {"name": "r²SCAN, with Bader's analysis of the density", "program": "our DFT code", "known_error": "In our tests on over 100 crystals, our DFT code's and VASP's mean charges of an element differed by 0.01 e in the median, and by about 0.3 e at most, in perchlorates, where our DFT code's match a calculation with all the electrons."}, "notes": ["A Bader charge is not an oxidation state: in a salt it's usually smaller, and in an alloy it also counts how the atoms share the space.", "Our own script averages the atoms' charges, and gives any maximum of the density on a bond between two like atoms of a non-metal or metalloid to those atoms.", "The values leave out spin–orbit coupling.", "The remaining notes are on the crystal's structure and ground state.", "In a wide-gap oxide of Ti, V, Nb, Ta, Mo or W, the gap in r²SCAN is typically 0 to 15% below the measured edge of absorption, by our tests."], "caution": "The crystal's structure or ground state is in some doubt; see the notes after the results.", "values": {"mean_charges_e": {"Ta": 3.0, "O": -1.2}, "mean_basin_volumes_Å3": {"Ta": 10.8, "O": 17.7}}, "structure": {"cell": {"a": 5.604, "b": 12.122, "c": 3.564}, "sites": [["Ta", "4g", 0.1473, 0.1424, 0], ["O", "2a", 0, 0, 0], ["O", "4g", 0.1173, 0.7718, 0], ["O", "4h", 0.2363, 0.6179, 0.5]], "relaxed_in": "r²SCAN", "starting_structure": "a calculated one from the Alexandria database"}, "ground_state": {"method": "r²SCAN", "program": "our DFT code", "energy_above_hull_meV_per_atom": 114, "magnetic_order": "none"}, "notes_on_the_results": {"notes": ["The basins leave out 9% of the cell, where the density is under 0.001 electrons per bohr³.", "The remaining notes are on the crystal's structure and ground state.", "The crystal lies 114 meV per atom above another structure of this formula, one built by analogy with a form of Nb₂O₅, in space group C2/c.", "Another structure of this formula, one from the Materials Project in space group C2/m, lies 101 meV per atom below the crystal."]}, "run_times": {"this_property": ["Our DFT code, r²SCAN single point with Bader charges (14 atoms, 160 k-points): 21 s on 4 vCPUs (AMD EPYC)."]}}